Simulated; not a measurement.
{"formula": "ZnBeS2", "space_group": "Cm", "property": "Raman spectrum", "method": {"name": "harmonic modes at Γ, from force constants, Born charges and Raman tensors by perturbation theory in r²SCAN, with Placzek's formula for a powder's areas at 532 nm and 300 K, off resonance", "program": "The DFT code, with our own scripts for the modes, their symmetries and their areas", "known_error": "In our tests on 40 insulators, half of 110 measured Raman lines were met within 1.4%, and nine in ten within 7%; the line of largest area was the one that is measured strongest in 8 of 10 crystals (whose spectra we took from memory), and no efficiency was set against a measured one."}, "notes": ["Strongest means of largest area. Widths aren't calculated, and a narrow line may stand taller.", "Only a few kinds of bond are examined in naming a mode's motion, so it may also stretch others.", "The remaining notes are on the crystal's structure and ground state.", "The gap in r²SCAN is typically 20 to 30% too narrow, by our tests."], "caution": "Some of these results are doubtful; see the notes after them.", "structure": {"cell": {"a": 11.983, "b": 3.611, "c": 6.317, "beta": 99.55}, "sites": [["Zn", "2a", 0, 0, 0], ["Zn", "2a", 0.2434, 0, 0.7345], ["Be", "2a", 0.4926, 0, 0.4851], ["Be", "2a", 0.7488, 0, 0.2483], ["S", "2a", 0.1962, 0, 0.0763], ["S", "2a", 0.4392, 0, 0.7849], ["S", "2a", 0.6717, 0, 0.5272], ["S", "2a", 0.9284, 0, 0.3209]], "relaxed_in": "r²SCAN", "starting_structure": "a calculated one from the Alexandria database"}, "values": {"lines_allowed_by_symmetry": 21, "strongest_line_cm-1": 140, "strongest_line_percent_of_area": 18, "strongest_line_efficiency_1e-9_per_cm_per_sr": 47, "total_efficiency_1e-9_per_cm_per_sr": 260, "lines": [{"frequency_cm-1": 84, "symmetry": "A″", "area_percent_of_strongest": "<1", "kinetic_energy_and_motion": "Zn 76%, S 23%"}, {"frequency_cm-1": 99, "symmetry": "A′", "area_percent_of_strongest": 4, "kinetic_energy_and_motion": "Zn 66%, S 30%"}, {"frequency_cm-1": 140, "symmetry": "A″", "area_percent_of_strongest": 100, "kinetic_energy_and_motion": "S 54%, Zn 32%"}, {"frequency_cm-1": 144, "symmetry": "A′", "area_percent_of_strongest": 17, "kinetic_energy_and_motion": "Zn 80%, S 17%"}, {"frequency_cm-1": 179, "symmetry": "A′", "area_percent_of_strongest": 40, "kinetic_energy_and_motion": "S 50%, Zn 37%"}, {"frequency_cm-1": 181, "symmetry": "A″", "area_percent_of_strongest": 4, "kinetic_energy_and_motion": "S 78%, Be 19%"}, {"frequency_cm-1": 243, "symmetry": "A′", "area_percent_of_strongest": 14, "kinetic_energy_and_motion": "S 48%, Zn 47%"}, {"frequency_cm-1": 276, "symmetry": "A′", "area_percent_of_strongest": 37, "kinetic_energy_and_motion": "S 65%, Zn 30%"}, {"frequency_cm-1": 309, "symmetry": "A″", "area_percent_of_strongest": 27, "kinetic_energy_and_motion": "S 79%, Zn 21%"}, {"frequency_cm-1": 309, "symmetry": "A′", "area_percent_of_strongest": 90, "kinetic_energy_and_motion": "S 84%"}, {"frequency_cm-1": 312, "symmetry": "A″", "area_percent_of_strongest": 8, "kinetic_energy_and_motion": "S 80%, Zn 20%"}, {"frequency_cm-1": 319, "symmetry": "A′", "area_percent_of_strongest": 25, "kinetic_energy_and_motion": "S 82%, Zn 18%"}, {"frequency_cm-1": 343, "symmetry": "A′", "area_percent_of_strongest": 24, "kinetic_energy_and_motion": "S 94%"}, {"frequency_cm-1": 345, "symmetry": "A′", "area_percent_of_strongest": 92, "kinetic_energy_and_motion": "S 92%"}, {"frequency_cm-1": 360, "symmetry": "A′", "area_percent_of_strongest": 6, "kinetic_energy_and_motion": "S 96%"}, {"frequency_cm-1": 455, "symmetry": "A″", "area_percent_of_strongest": 17, "kinetic_energy_and_motion": "Be 80%, S 20%; stretches Be–S"}, {"frequency_cm-1": 476, "symmetry": "A″", "area_percent_of_strongest": 15, "kinetic_energy_and_motion": "Be 80%, S 20%; stretches Be–S"}, {"frequency_cm-1": 512, "symmetry": "A′", "area_percent_of_strongest": 10, "kinetic_energy_and_motion": "Be 81%, S 19%; stretches Be–S"}, {"frequency_cm-1": 539, "symmetry": "A′", "area_percent_of_strongest": 5, "kinetic_energy_and_motion": "Be 88%; stretches Be–S"}, {"frequency_cm-1": 551, "symmetry": "A′", "area_percent_of_strongest": 6, "kinetic_energy_and_motion": "Be 87%; stretches Be–S"}, {"frequency_cm-1": 562, "symmetry": "A′", "area_percent_of_strongest": 10, "kinetic_energy_and_motion": "Be 93%; stretches Be–S"}], "optical_modes_by_where_symmetry_allows_them": {"Raman and infrared": "14A′ + 7A″"}, "mean_electronic_permittivity": 5.22}, "ground_state": {"method": "r²SCAN", "program": "dft", "energy_above_hull_meV_per_atom": 23, "magnetic_order": "none"}, "notes_on_the_results": {"notes": ["The line at 345 cm⁻¹ is 92% as strong as the strongest, so a small error could make them change places.", "In the vibration at 140 cm⁻¹, with the largest move of an atom taken as 0.1 Å, the first-order changes of length include −0.03 to +0.03 Å for Zn–S (2.30 to 2.33 Å long, and changing most at 2.31).", "For the three strongest lines, the sites with at least 15% of the kinetic energy are: S1 (30%), S4 (23%) and Zn2 (21%) in the A″ line at 140 cm⁻¹; S4 (47%) and S2 (36%) in the A′ line at 345 cm⁻¹; S1 (32%) and S3 (29%) in the A′ line at 309 cm⁻¹. An element's sites are numbered in the structure's order.", "Polar modes are given at their transverse frequencies, with only the Raman area that is scattered within about 15 cm⁻¹ of those. Their longitudinal and oblique waves scatter at other frequencies, up to 607 cm⁻¹, and are left out of the lines, the total and the shares.", "A separate calculation of its harmonic spectrum, by frozen waves, found no imaginary mode at its own wavevectors."]}, "run_times": {"this_property": ["r²SCAN DFPT Γ-point phonons, permittivity and Born charges with their ground state (8 atoms, 80 k-points, further k-points of its own for the field's response): 23 s on 16 vCPUs (AMD EPYC).", "r²SCAN DFPT Raman tensors and χ⁽²⁾ with their ground state (8 atoms, 75 k-points, 486-point k-mesh for the density and further k-points of its own for the field's response): 2.3 min on 16 vCPUs (Intel Xeon).", "Together these used 42 vCPU-minutes."]}}